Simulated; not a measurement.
{"formula": "CaNb4O6", "space_group": "P4/mmm", "property": "phonon-limited electrical resistivity", "method": {"name": "An attempt at harmonic phonons and their coupling to the electrons by linear response in r²SCAN, without spin–orbit coupling", "program": "dft", "known_error": "In our tests, several metals that have been made had an imaginary phonon in PBEsol, and of the 48 that didn't, three had one in r²SCAN."}, "values": {"resistivity_300K_microohm_cm": null}, "structure": {"cell": {"a": 4.164, "c": 8.003}, "sites": [["Ca", "1a", 0, 0, 0], ["Nb", "2e", 0, 0.5, 0.5], ["Nb", "2h", 0.5, 0.5, 0.2498], ["O", "1b", 0, 0, 0.5], ["O", "1c", 0.5, 0.5, 0], ["O", "4i", 0, 0.5, 0.2327]], "relaxed_in": "r²SCAN", "starting_structure": "a calculated one from the Alexandria database"}, "ground_state": {"method": "r²SCAN", "program": "dft", "energy_above_hull_meV_per_atom": 94, "magnetic_order": "none"}, "notes_on_the_results": {"notes": ["No value is given. In r²SCAN it has an imaginary harmonic phonon, of 13.9i meV at Γ. The crystal may distort, or be held by its atoms' own motion, or the functional may be wrong. Over the two modes of that frequency, Ca has 64% of the atoms' mean square displacement and O 36%. That displacement is 100% in the plane of a and b. Of the mean square motion between Ca and its nearest neighbours (O), 40% is along the bonds and the rest across them."]}, "run_times": {"this_property": ["r²SCAN single point, 2 runs (11 atoms): 7 s (64 k-points) and 19 s (600 k-points) on 4 vCPUs (Intel Xeon).", "r²SCAN relaxation (11 atoms, 294 k-points, 3 steps): 9 s on 16 vCPUs (Intel Xeon).", "r²SCAN DFPT electron–phonon coupling with its ground state, Boltzmann resistivity and Eliashberg equations, stopped early after an imaginary phonon (11 atoms, 216 k-points, 8-point q-mesh): 2.2 min on 60 vCPUs (Intel Xeon).", "Together these used 2.3 vCPU-hours."]}}